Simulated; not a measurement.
{"formula": "Cu2InBS4", "space_group": "I-4", "property": "Bader charges", "method": {"name": "r²SCAN, with Bader's analysis of the density", "program": "our DFT code", "known_error": "In our tests on over 100 crystals, our DFT code's and VASP's mean charges of an element differed by 0.01 e in the median, and by about 0.3 e at most, in perchlorates, where our DFT code's match a calculation with all the electrons."}, "notes": ["A Bader charge is not an oxidation state: in a salt it's usually smaller, and in an alloy it also counts how the atoms share the space.", "Our own script averages the atoms' charges, and gives any maximum of the density on a bond between two like atoms of a non-metal or metalloid to those atoms.", "The remaining notes are on the crystal's structure and ground state.", "r²SCAN puts Cu's and Ag's filled d levels too high, so such a compound's gap is typically 0.6 to 1.1 eV too narrow, and can close."], "values": {"mean_charges_e": {"Cu": 0.52, "In": 1.32, "B": 1.58, "S": -0.99}, "mean_basin_volumes_Å3": {"Cu": 13.9, "In": 17.6, "B": 4.0, "S": 22.6}}, "structure": {"cell": {"a": 5.22, "c": 10.254}, "sites": [["Cu", "2a", 0, 0, 0], ["Cu", "2c", 0, 0.5, 0.25], ["In", "2b", 0, 0, 0.5], ["B", "2d", 0, 0.5, 0.75], ["S", "8g", 0.2026, 0.2654, 0.8565]], "relaxed_in": "r²SCAN", "starting_structure": "a calculated one, made by putting other elements into a structure from the Materials Project or the Crystallography Open Database and relaxing it with the learned potential PET-OMat"}, "ground_state": {"method": "r²SCAN", "program": "our DFT code", "energy_above_hull_meV_per_atom": 27, "magnetic_order": "none"}, "run_times": {"this_property": ["Our DFT code, r²SCAN single point with Bader charges (8 atoms, 245 k-points): 22 s on 4 vCPUs (Intel Xeon)."]}}